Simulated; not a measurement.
{"formula": "KCu3Te2", "space_group": "C2/m", "property": "elastic stiffness", "method": {"name": "r²SCAN, from the stresses under small strains with the atoms relaxed, at 0 K", "program": "dft", "known_error": "In our tests of r²SCAN on semiconductors and insulators without moments, the bulk modulus was typically 6% from the measured one (167 crystals), and the shear modulus 4%, mostly too high (57)."}, "notes": ["The values leave out spin–orbit coupling.", "The remaining notes are on the crystal's structure and ground state.", "r²SCAN puts Cu's and Ag's filled d levels too high, so such a compound's gap is typically 0.6 to 1.1 eV too narrow, and can close."], "caution": "Some of these results are doubtful; see the notes after them.", "structure": {"cell": {"a": 16.455, "b": 4.233, "c": 8.694, "beta": 111.02}, "sites": [["K", "4i", 0.1312, 0, 0.0438], ["Cu", "4i", 0.0863, 0, 0.4147], ["Cu", "4i", 0.3004, 0, 0.5227], ["Cu", "4i", 0.4173, 0, 0.4094], ["Te", "4i", 0.2034, 0, 0.6993], ["Te", "4i", 0.4782, 0, 0.7513]], "relaxed_in": "r²SCAN", "starting_structure": "a measured one from the Crystallography Open Database"}, "values": {"bulk_modulus_GPa": null, "shear_modulus_GPa": null, "young_modulus_GPa": null, "poisson_ratio": null, "elastically_stable": null, "elastic_constants_GPa": null, "density_g_per_cm3": 5.7}, "ground_state": {"method": "r²SCAN", "program": "dft", "energy_above_hull_meV_per_atom": 20, "magnetic_order": "none"}, "notes_on_the_results": {"notes": ["A strain of about 1% moves atoms by up to 0.49 Å, too far for the stresses to be taken as linear in it, so there are no reliable elastic constants. The crystal is very soft along that motion, or unstable. Atoms of the site Cu1, counting that element's sites in the structure's order, move furthest, one of them roughly along [1−20], under the strain ε₂ = +1%, ε₄ = −1.5% (x along a and y in the plane of a and b).", "A linear fit to the stresses all the same gives, in GPa, C₁₁ = 66.4, C₁₂ = 21.3, C₁₃ = 19.5, C₂₂ = 35.7, C₂₃ = 23.0, C₃₃ = 47.7, C₄₄ = −10.9, C₅₅ = 16.5, C₆₆ = 11.8, C₁₅ = −8.6, C₂₅ = 3.6, C₃₅ = 0.0, C₄₆ = −1.7 (atoms relaxed under strains of about 1%, x along a and y in the plane of a and b). By those the crystal would be mechanically unstable, but such a fit can't show that it is. These numbers may be far off, and don't count as results."]}, "run_times": {"this_property": ["r²SCAN relaxation in a fixed cell for the elastic constants, 3 runs (12 atoms, 200 k-points, 5 steps): 4 to 5 s each on one H100 GPU, summing to 13 s.", "r²SCAN relaxation in a fixed cell for the elastic constants, 5 runs (12 atoms, 200 k-points): from 27 s to 2.0 min (both of those: 5 steps) on 16 vCPUs (Intel Xeon), summing to 6.8 min.", "Together these used 1.8 vCPU-hours and 13 s of an H100."]}}